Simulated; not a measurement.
{"formula": "Ba2CePtO6", "space_group": "Fm-3m", "property": "elastic stiffness", "method": {"name": "r²SCAN, from the stresses under strains of about 1% with the atoms relaxed, at 0 K", "program": "dft", "known_error": "In our tests of r²SCAN on semiconductors and insulators without moments, the bulk modulus was typically 6% from the measured one (167 crystals), and the shear modulus 4%, mostly too high (57)."}, "notes": ["The constants are the independent ones, in Voigt's notation.", "The first three moduli are a polycrystal's, as Hill's means of Reuss's and Voigt's bounds, and they give the sound speeds and the Debye temperature. The hydrostatic bulk modulus is a single crystal's, in the limit of zero pressure. The minimum conductivity is Cahill's estimate of what vibrations alone would carry in the same solid fully disordered, at high temperature, and isn't the crystal's.", "An elastically stable crystal can still have unstable vibrations.", "The values leave out spin–orbit coupling.", "The remaining notes are on the crystal's structure and ground state.", "In our tests on compounds of Rh, Ir, Pd, Pt or Au with oxygen or a halogen, the gap in r²SCAN was typically 30 to 50% narrower than HSE06's, which may itself be too wide.", "With spin–orbit coupling a gap in r²SCAN is usually too narrow, so it needn't be nearer the real one than the gap without."], "values": {"bulk_modulus_GPa": 153, "shear_modulus_GPa": 67.3, "young_modulus_GPa": 176, "poisson_ratio": 0.31, "elastically_stable": true, "elastic_constants_GPa": {"C11": 282, "C12": 89.0, "C44": 52.8}, "density_g_per_cm3": 7.81, "hydrostatic_bulk_modulus_GPa": 153, "bulk_modulus_bounds_GPa": [153, 153], "shear_modulus_bounds_GPa": [64.4, 70.2], "universal_anisotropy_index": 0.45, "bulk_over_shear_modulus": 2.28, "young_moduli_along_x_y_z_GPa": [239, 239, 239], "linear_compressibilities_along_x_y_z_per_TPa": [2.17, 2.17, 2.17], "longitudinal_sound_speed_km_per_s": 5.58, "transverse_sound_speed_km_per_s": 2.94, "mean_sound_speed_km_per_s": 3.28, "debye_temperature_K": 396, "minimum_lattice_thermal_conductivity_W_per_m_K": 1.0}, "structure": {"cell": {"a": 8.437}, "sites": [["Ba", "8c", 0.25, 0.25, 0.25], ["Ce", "4a", 0, 0, 0], ["Pt", "4b", 0.5, 0.5, 0.5], ["O", "24e", 0.2615, 0, 0]], "relaxed_in": "r²SCAN", "starting_structure": "a measured one from the Crystallography Open Database"}, "ground_state": {"method": "r²SCAN", "program": "dft", "energy_above_hull_meV_per_atom": 0, "magnetic_order": "none"}, "run_times": {"this_property": ["r²SCAN relaxation in a fixed cell for the elastic constants, 2 runs (10 atoms, 5×5×5 k-mesh, 4 steps): 49 to 51 s each on 4 vCPUs (AMD EPYC)."]}}